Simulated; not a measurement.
{"molecule": "NiO", "what": "The cross section and rate for the ionisation of nickel monoxide by electrons, with its polarisability, in the gas", "formula": "NiO", "about": "Each species is calculated as one molecule in vacuum, in its lowest form found. Molecules are chosen to fill series, and some have never been made.", "series": ["The ions of MO, in the gas"], "method": {"structure": "The lowest form found of the neutral, a triplet, from starts that the learned potential OrbMol-v2 proposed. It was relaxed in ωB97X-D3(BJ), in PySCF.", "cross_section": "The binary-encounter-Bethe (BEB) model of Kim and Rudd (Phys. Rev. A 50, 3954), a formula with no fitted constant, on the binding and kinetic energies of Hartree–Fock orbitals from PySCF 2.15.1. Those are in def2-TZVP. The level with the largest share (53%) of the orbital that ωB97X-D3(BJ)'s ion lacks is moved to ωB97M-V's vertical ionisation energy, as is any that lies above that, and the others keep Hartree–Fock's energies, which are often too deep. The rates depend strongly on those levels, so they're rougher than the peak. It's the total over all the ions that a collision gives, but leaves out excitation followed by autoionisation. Orbitals of like energies are listed together. Atoms beyond Ne have that basis uncontracted, and SBKJC core potentials, after Huo and Kim (Chem. Phys. Lett. 319, 576). Ionisation from those cores is left out.", "on_G₀W₀'s_levels": "The same sum, on ωB97X-D3(BJ)'s orbitals in that basis, with their binding energies from PySCF's G₀W₀ (density-fitted, by analytic continuation), and with no level moved. Each estimates a band of the photoelectron spectrum, without spin–orbit coupling, though beyond about 20 eV a real band often breaks up into satellites. Levels that DFT puts deeper than 40 eV only keep DFT's energies, and are marked so. A level's make-up is Löwdin's, in the free atoms' orbitals. Each spin has levels of its own, which only roughly stand for the ion's multiplets.", "dipole_and_polarisability": "ωB97M-V without its VV10 term, in PySCF, with all electrons in x2c-TZVPPall and diffuse functions. The polarisability is the electronic part alone, from the dipole in small static fields."}, "checks_against_measurements": ["On 1 measured peak cross section of a transition metal's compound, BEB on Hartree–Fock's levels is off by 0.30 Å² (2.0%), but that is too few to judge. BEB on G₀W₀'s levels is off by 9.7%.", "The rates, and the cross sections away from the peak, aren't checked.", "On 23 measured first photoelectron bands of transition metals' compounds (mostly closed shells), G₀W₀ is off by a mean of 0.25 eV (2.6%) and at most 0.7 eV, which passes the limit of 5% that was set beforehand. Their deeper levels aren't checked.", "On 16 measured polarisabilities (of hydrides, halides, three metallocenes and OsO4), ωB97M-V is off by a mean of 0.31 Å³ (3.6%), which passes the limit of 6% that was set beforehand, as do its trends. It had no case like this one, so this counts as unchecked."], "doubts": ["Some of these results are doubtful; see the notes after them."], "vertical_ionisation_energy_eV": {"ωB97M-V": 9.09, "PBE0-D3(BJ)": 9.09, "r²SCAN-D4": 9.27, "B2GP-PLYP-D3(BJ)": 8.37, "CCSD(T)": 9.19}, "Hartree–Fock_orbitals_[binding_eV,kinetic_eV,electrons]": [[9.7, 58.5, 1, "moved to the ionisation energy"], [9.9, 58.0, 3], [10.8, 67.5, 2], [16.6, 237.7, 2], [18.0, 216.7, 1], [19.1, 247.5, 2], [19.7, 229.3, 1], [21.6, 245.9, 2], [30.4, 82.6, 1], [31.5, 84.7, 1], [86.9, 125.6, 3], [93.0, 127.3, 2], [95.3, 127.9, 1], [133.5, 66.3, 1], [139.3, 67.0, 1], [556.7, 794.7, 2]], "BEB_cross_section_Å²": {"10 eV": 0.0573, "12 eV": 0.532, "15 eV": 1.29, "20 eV": 2.32, "30 eV": 3.72, "50 eV": 4.99, "70 eV": 5.37, "100 eV": 5.41, "200 eV": 4.71, "500 eV": 3.1, "1000 eV": 2.0}, "its_peak": {"eV": 86, "Å²": 5.43}, "BEB_rate_coefficient_for_Maxwellian_electrons_m³_per_s": {"kT = 2 eV": {"value": 2.4e-16, "with_the_methods'_highest_and_lowest_ionisation_energies": [2.3e-16, 2.8e-16]}, "kT = 3 eV": {"value": 1.6e-15, "with_the_methods'_highest_and_lowest_ionisation_energies": [1.6e-15, 1.8e-15]}, "kT = 5 eV": {"value": 9e-15, "with_the_methods'_highest_and_lowest_ionisation_energies": [8.9e-15, 9.7e-15]}, "kT = 10 eV": {"value": 4e-14, "with_the_methods'_highest_and_lowest_ionisation_energies": [4e-14, 4.2e-14]}}, "on_G₀W₀'s_levels": {"G₀W₀_levels_[binding_eV,kinetic_eV,electrons,make-up]": [[8.8, 100.4, 1, "36% O 2p, 33% Ni 4s"], [9.7, 118.2, 1, "44% O 2p, 33% Ni 3d"], [9.9, 232.1, 2, "100% Ni 3d"], [10.3, 127.3, 2, "72% O 2p, 27% Ni 3d"], [10.5, 113.7, 2, "56% O 2p, 42% Ni 3d"], [11.0, 238.9, 2, "100% Ni 3d"], [12.2, 151.3, 1, "52% Ni 3d, 43% O 2p"], [13.1, 181.6, 2, "72% Ni 3d, 28% O 2p"], [13.3, 158.6, 1, "55% Ni 3d, 41% O 2p"], [26.0, 83.1, 1, "89% O 2s"], [27.9, 85.7, 1, "91% O 2s"], [73.6, 124.9, 3, "100% Ni 3p", "DFT's"], [75.1, 126.0, 2, "100% Ni 3p", "DFT's"], [76.7, 125.8, 1, "99% Ni 3p", "DFT's"], [115.5, 66.0, 2, "99% Ni 3s", "DFT's"], [522.4, 794.0, 2, "100% O 1s", "DFT's"]], "BEB_cross_section_Å²": {"10 eV": 0.0561, "12 eV": 0.425, "15 eV": 1.15, "20 eV": 2.22, "30 eV": 3.66, "50 eV": 5.1, "70 eV": 5.67, "100 eV": 5.95, "200 eV": 5.54, "500 eV": 3.86, "1000 eV": 2.53}, "its_peak": {"eV": 111, "Å²": 5.96}, "BEB_rate_coefficient_for_Maxwellian_electrons_m³_per_s": {"kT = 2 eV": 2e-16, "kT = 3 eV": 1.5e-15, "kT = 5 eV": 8.4e-15, "kT = 10 eV": 3.9e-14}, "agreement": "Its first level, at 8.84 eV, is 3% below ωB97M-V's vertical ionisation energy. Its peak is 10% above that on Hartree–Fock's levels, and its rate at kT = 3 eV is 10% below theirs."}, "in_ωB97M-V": {"dipole_moment_D": 5.15, "mean_polarisability_Å³": 5.48}, "atoms_in_ωB97X-D3(BJ)_Å": "Ni 0.000 0.000 0.000; O -0.628 -1.446 -0.343", "notes_on_the_results": {"doubts": ["The double hybrid lies 0.72 eV outside the other functionals' range for the vertical ionisation energy. Either side may be wrong, as where one determinant describes a species badly.", "In the reference determinant of B2GP-PLYP-D3(BJ), NiO is a mixture of spins (⟨S²⟩ is 2.47, against 2.00 for a pure triplet), which makes B2GP-PLYP-D3(BJ) less sure."]}, "run_times": ["ωB97X-D3(BJ) relaxations of a neutral species, with its vibrations, and its single points in four functionals and with spin–orbit coupling, and its ions at that structure, its Hartree–Fock orbitals and its dipole in small fields, in PySCF (2 atoms): 237 s on 4 vCPUs (AMD EPYC).", "ωB97X-D3(BJ) single points of a neutral and its cation, with the neutral's Hartree–Fock orbitals and G0W0 levels, in PySCF (2 atoms): 45 s on 4 vCPUs (Intel Xeon)."]}